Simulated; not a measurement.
{"formula": "BaNiO2", "space_group": "Cmcm", "property": "point defect", "of": {"defect": "K on Ba's site"}, "method": {"name": "HSE06 supercell at one k-point, with the atoms held where r²SCAN left them after a search in PBEsol, and corrected for its size", "program": "VASP 6.6.1, with our DFT code for the band gap and the permittivities, and pydefect 0.10.1 for the correction", "known_error": "Only two deep acceptors' levels were checked, which were 0.06 and 0.13 eV deeper than measured."}, "notes": ["Charges from +1 to −1 were calculated, in a supercell of 48 atoms whose images lie 9.5 Å apart. There, at one mean-value k-point, away from Γ, VASP relaxed six defect structures with PBEsol, and then, with r²SCAN, the best at each charge that the defect held. A relaxation stops, often at its first step in the second functional, once it is predicted to gain under 4 meV more in the first or 8 meV in the second, and that gain is counted. One that runs out of steps may have up to 50 meV left. The size correction (after Kumagai and Oba) uses a static permittivity of 11 to 74 by axis.", "Only the nearest neighbours are listed, so longer bonds may be left out. The host's Ni may turn high-spin beside a defect, which wasn't sought, so lower states may have been missed.", "In such a compound of Ni, HSE06's gap may be too wide as well as too narrow, and the levels' depths err with it."], "caution": "Some of these results are doubtful; see the notes after them.", "values": {"host_band_gap_eV": 2.68, "stable_charges": [0, -1], "transition_levels": [{"charges": "0/-1", "above_valence_band_eV": null, "below_conduction_band_eV": null}]}, "structure": {"cell": {"a": 5.707, "b": 9.254, "c": 4.75}, "sites": [["Ba", "4c", 0, 0.3449, 0.25], ["Ni", "4a", 0, 0, 0], ["O", "8g", 0.2192, 0.0795, 0.25]], "relaxed_in": "r²SCAN", "starting_structure": "a calculated one from the Materials Project"}, "ground_state": {"method": "r²SCAN", "program": "our DFT code", "energy_above_hull_meV_per_atom": 0, "magnetic_order": "none"}, "notes_on_the_results": {"notes": ["VASP then ran HSE06 on two of the defect's structures and on the perfect cell, with the atoms held. Those are the states that were stable in r²SCAN or might become so, and the hybrid hasn't tested any other charge. The valence-band top is the perfect cell's highest level, moved by r²SCAN's step from its k-point to the true top, and the gap of 2.7 eV is HSE06's by our DFT code.", "A carrier that is widely spread in r²SCAN isn't shown to be localised in the hybrid. In so small a cell its exchange with itself and the size correction then make its level too deep, so that isn't settled. In our tests such acceptors came out 0.15 to 0.35 eV deeper than measured.", "As the Fermi level rises through the gap, the defect's charge goes from 0 to −1. (0/−1) isn't settled, and came out 0.23 eV above the valence-band top and 2.45 eV below the conduction-band bottom. No positive state was found to be stable in the gap.", "Counting from the valence-band top, the study from r²SCAN's energies, in the same gap, has (0/−1) not settled.", "At a charge of −1, it has 8 O at 2.75 to 3.02 Å, where Ba had 8 O at 2.70 to 2.95 Å. At a charge of 0, with one unpaired electron and 97% of the atoms' spin on four Ni, it has 8 O at 2.76 to 3.05 Å, where Ba had 8 O at 2.70 to 2.95 Å.", "Not every starting structure settled in the search for a distortion that traps a hole at a charge of −1, so a lower state at a charge of 0 may have been missed.", "The remaining notes are on the crystal's structure and ground state.", "At its size, the gap in r²SCAN is typically 20 to 40% too narrow, by our tests, and can be under half the real one."]}, "run_times": {"this_property": ["Our DFT code, r²SCAN single point (8 atoms, 72 k-points): 6 s on 4 vCPUs (AMD EPYC).", "Our DFT code, HSE06 single point with band energies (8 atoms, 126 k-points, bands at 5 k-points): 72 s on 16 vCPUs (AMD EPYC).", "Our DFT code, r²SCAN single point with band energies (8 atoms, 180 k-points, bands at 4 k-points): 7 s on 4 vCPUs (AMD EPYC).", "Our DFT code, r²SCAN DFPT Γ-point phonons, permittivity and Born charges with their ground state (8 atoms, 216 k-points, further k-points of its own for the field's response): 41 s on 16 vCPUs (AMD EPYC).", "Our DFT code, r²SCAN DFPT Γ-point phonons with their ground state (8 atoms, 756 k-points): 35 s on 16 vCPUs (AMD EPYC).", "pydefect, finite-size charge corrections, 6 runs: 2 to 3 s each on 4 vCPUs (AMD EPYC), summing to 15 s.", "Its runs, timed or not, include those on the perfect crystal, and the semilocal search for the defect's structures."]}}